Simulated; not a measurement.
{"formula": "Pr2NiO4", "space_group": "I4/mmm", "property": "lattice thermal conductivity", "of": {"temperature_K": 300}, "method": {"name": "harmonic phonons by finite displacements in r²SCAN+U", "program": "Our DFT code for the forces and phonopy 4.13 for the interpolation, with our own scripts for the force constants and sums", "known_error": "In our tests of r²SCAN, 11 of 136 crystals with a measured structure had an imaginary mode, and in 7 crystals whose lowest mode was at 20i to 73i cm⁻¹, VASP's lay within 9 cm⁻¹ of it."}, "notes": ["Its magnetic state has less symmetry than its space group, as has any distortion that comes with it, which can split modes, and where it makes two kinds of one named point, the softer is listed.", "Wavevectors q are in the reciprocal axes of the conventional cell.", "Our tests of these vibrations against measurement had no crystal with a partly filled 4f shell in the core.", "The remaining notes are on the crystal's structure and ground state.", "A real form can lie above another if it is made at high pressure or temperature. DFT can also misrank two forms, as r²SCAN puts rutile above anatase, and hcp Co above bcc.", "Pr is calculated as trivalent, with its 4f electrons held in the core, so their moment and levels are left out. Its PAW file is pslibrary's, regenerated with an added f projector that was set by agreement with VASP.", "Pr's filled 4f level can really lie above the anions' bands, and narrow the gap greatly.", "In our tests on oxides of divalent Mn or Ni, the gap in r²SCAN with a U was mostly too narrow, by up to 1.8 eV.", "r²SCAN+U can choose the wrong magnetic order, or give one to a crystal that really has none."], "caution": "Some of these results are doubtful; see the notes after them.", "structure": {"cell": {"a": 3.849, "c": 12.441}, "sites": [["Pr", "4e", 0, 0, 0.3645], ["Ni", "2a", 0, 0, 0], ["O", "4c", 0, 0.5, 0], ["O", "4e", 0, 0, 0.1767]], "relaxed_in": "r²SCAN+U (U = 2.4 eV on Ni)", "starting_structure": "a calculated one from the Materials Project"}, "values": {"conductivity_W_per_m_K": null}, "ground_state": {"method": "r²SCAN+U", "program": "our DFT code", "energy_above_hull_meV_per_atom": 21, "magnetic_order_without_4f_moments": "antiferromagnetic"}, "notes_on_the_results": {"notes": ["No conductivity was calculated, since the Boltzmann equation needs every phonon to be real.", "There are imaginary modes at 3 of the 8 wavevectors that were calculated. The lowest calculated mode is 116i cm⁻¹ at q = (1/2, 1/2, 0). It has 81% of its kinetic energy on O and 19% on Pr, and moves the atoms mostly perpendicular to c. O moves furthest. So the crystal would distort at 0 K, unless zero-point motion prevents it. Heat can make such a structure stable, which harmonic phonons can't show.", "The remaining notes are on the crystal's structure and ground state.", "Another structure of this formula, a measured one (COD 1006010) in space group Cmce, lies 8 meV per atom below the crystal."]}, "run_times": {"this_property": ["Our DFT code, r²SCAN+U single point (14 atoms, 128 k-points, spin-polarised): 20 s on 4 vCPUs (AMD EPYC).", "Our DFT code, r²SCAN+U single point, 51 runs (spin-polarised): from 12 s (14 atoms, 128 k-points) to 2.1 min (28 atoms, 64 k-points) on 16 vCPUs (AMD EPYC), summing to 26 min.", "Our DFT code, PBEsol+U single point, 2 runs (14 atoms, spin-polarised): 13 s (75 k-points) and 29 s (200 k-points) on 4 vCPUs (AMD EPYC).", "Our DFT code, PBEsol+U relaxation (14 atoms, 75 k-points, spin-polarised, 6 steps): 30 s on 16 vCPUs (AMD EPYC).", "Our DFT code, PBEsol+U single point with band energies (14 atoms, 200 k-points, bands at 63 k-points, spin-polarised): 10 s on 16 vCPUs (AMD EPYC).", "Our DFT code, PBEsol+U single point with band energies (14 atoms, 200 k-points, bands at 8 k-points, spin-polarised): 35 s on 4 vCPUs (AMD EPYC).", "Our DFT code, PBEsol+U DFPT permittivity and Born charges with their ground state (14 atoms, 96 k-points, 384-point k-mesh for the field's response in a reduced basis, spin-polarised): 2.6 min on 16 vCPUs (AMD EPYC).", "phonopy, phonon spectrum and thermal properties from given force constants (7 atoms): 3 s on 4 vCPUs (AMD EPYC).", "phonopy, phonon density of states from given force constants (7 atoms): 3 s on 4 vCPUs (AMD EPYC).", "Together these used 7.9 vCPU-hours."]}}